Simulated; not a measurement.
{"material": "Bi₂Se₃ on GeSe", "family": "stacked monolayers of unlike semiconductors", "design": {"first": "GeSe", "second": "Bi2Se3"}, "what": "The band offsets of one monolayer on another. The barrier for an electron is the second sheet's conduction edge less the first's, and for a hole the first's valence edge less the second's. Where a sheet's two faces are of different elements, the one named last faces the other sheet. A polar sheet's free structure may be given either way up. No sheet's stability was tested. Structures are Cartesian, in Å.", "method": "The programs are VASP 6.6.1 (our patched build r9) and our DFT code, both without spin polarisation. Each free sheet is relaxed in r²SCAN+rVV10 in VASP, within its structure type, after a rough relaxation in PBEsol. Its band edges against the vacuum are from HSE06 in VASP, plus a shift by spin–orbit coupling. Its r²SCAN edges, which are given for comparison, are also VASP's, without the coupling. For GeSe, the spin–orbit shift is from r²SCAN in VASP. For Bi₂Se₃, the spin–orbit shift is the difference between HSE06's bands with and without the coupling, in our DFT code. That sheet's bands are then interpolated onto a finer k-mesh, with the help of r²SCAN's bands with the coupling, also from our DFT code. A slightly strained common cell gives the spacing, the binding and the dipole that joining makes, which is added to the offsets. The stack is relaxed in r²SCAN+rVV10 in VASP, with no dipole correction. Its binding and dipole are from single points in r²SCAN+rVV10 in our DFT code, with a dipole correction and without spin–orbit coupling. The common cell stands for a twisted or incommensurate stack, on which the spacing and binding depend. The sheets' mixing of states and screening of each other are left out, as are excitons, and an alloy is one ordered cell. The check against measurements used only VASP, with spin–orbit shifts from r²SCAN, so the steps in our DFT code are untested against measurement.", "check_against_measurements": {"summary": "No barrier for electrons was scored against a measurement in this family. Five between dichalcogenides of Mo, W or Pt were missed by 0.07 eV on average (Baranowski 2017, Li 2021, Catanzaro 2023, Zhao 2024, Zhang 2025). The one that was found for another sheet, from MoS₂ into BN, is converted from two measurements for holes that disagree (Xing 2020, Huberich 2026), and the calculation is 1.3 eV under their mean. The barrier for holes failed its check, mostly through doubtful measurements that it missed by up to 2.8 eV, as from WSe₂ into SnS₂ (Zribi 2019). It was 0.4 to 0.5 eV too small into BN from three dichalcogenides (Ulstrup 2019, Sushko 2020, Magorrian 2022), and 0.4 too large from MoSe₂ into PbI₂ (Xiao 2020). From WS₂ into GaS it is 0.97 eV, against 0.58 for stoichiometric GaS and 0.92 for a sulphur-poor film (Lu 2021). The least change below is a guess from those misses. No binding energy was checked.", "properties": {"barrier for electrons": {"bar": "unchecked", "least_change_taken_as_resolved": "0.6 eV"}}, "failed": {"barrier for holes": "an error in a change of 1.12 eV, against a bar of 0.35 and 1.07 for predicting no change, mostly through three doubtful measurements among nine"}}, "caution": "Some of these results are doubtful; see the notes after them.", "first": {"name": "GeSe", "formula": "GeSe", "structure_type": "puckered, like black phosphorus", "edges_against_the_facing_vacuum_eV": {"r2SCAN": {"valence": -4.908, "conduction": -3.314}, "HSE06": {"valence": -5.065, "conduction": -3.193}, "HSE06_with_spin_orbit_shift": {"valence": -5.048, "conduction": -3.229}}, "edges_in_this_cell's_zone": ["0.55 Å⁻¹ from Γ", "0.65 Å⁻¹ from Γ"], "gap_eV": 1.819, "least_direct_gap_eV": 2.076, "vacuum_rise_from_far_to_facing_side_eV": -0.0, "before_relaxing": {"symbols": ["Ge", "Se", "Ge", "Se"], "cell": [[3.96, 0.0, 0.0], [0.0, 4.368, 0.0], [0.0, 0.0, 16.544]], "positions": [[0.0, 0.17472, 9.544], [1.98, 2.00928, 9.544], [1.98, 2.35872, 7.0], [0.0, -0.17472, 7.0]]}, "relaxed": {"symbols": ["Ge", "Se", "Ge", "Se"], "cell": [[3.786147, 0.0, 0.0], [0.0, 4.580577, 0.0], [0.0, 0.0, 16.58345]], "positions": [[0.0, 0.279277, 9.58345], [1.893074, 2.011011, 9.462981], [1.893074, 2.569566, 7.0], [0.0, 4.3013, 7.120468]]}}, "second": {"name": "Bi2Se3", "formula": "Bi2Se3", "structure_type": "five planes, like Bi₂Te₃", "edges_against_the_facing_vacuum_eV": {"r2SCAN": {"valence": -6.202, "conduction": -4.97}, "HSE06": {"valence": -6.421, "conduction": -4.964}, "HSE06_with_spin_orbit_shift": {"valence": -6.317, "conduction": -5.525}}, "edges_in_this_cell's_zone": ["0.41 Å⁻¹ from Γ", "Γ"], "gap_eV": 0.792, "least_direct_gap_eV": 1.094, "vacuum_rise_from_far_to_facing_side_eV": -0.0, "before_relaxing": {"symbols": ["Se", "Bi", "Se", "Bi", "Se"], "cell": [[4.23, 0.0, 0.0], [-2.115, 3.663287, 0.0], [0.0, 0.0, 19.64]], "positions": [[0.0, 0.0, 7.0], [0.0, 2.442192, 8.41], [2.115, 1.221096, 9.82], [0.0, 0.0, 11.23], [0.0, 2.442192, 12.64]]}, "relaxed": {"symbols": ["Se", "Bi", "Se", "Bi", "Se"], "cell": [[4.131116, 0.0, 0.0], [-2.065558, 3.577652, 0.0], [0.0, 0.0, 21.00581]], "positions": [[0.0, 0.0, 7.0], [0.0, 2.385101, 8.558279], [2.065558, 1.192551, 10.502905], [-0.0, 0.0, 12.447531], [0.0, 2.385101, 14.00581]]}}, "alignment": "type III, with the conduction edge of Bi₂Se₃ 0.39 eV below the valence edge of GeSe", "barriers_from_first_into_second_eV": {"electron": -2.21, "hole": 1.183}, "stack": {"principal_strains": [[0.0073, -0.0099], [0.0102, -0.0071]], "spacing_A": 3.248, "rigid_binding_meV_per_A2": 17.44, "rise_of_second_sheet_by_the_dipole_eV": 0.086, "before_relaxing": {"symbols": ["Ge", "Se", "Ge", "Se", "Ge", "Se", "Ge", "Se", "Ge", "Se", "Ge", "Se", "Ge", "Se", "Ge", "Se", "Ge", "Se", "Ge", "Se", "Ge", "Se", "Ge", "Se", "Ge", "Se", "Ge", "Se", "Ge", "Se", "Ge", "Se", "Ge", "Se", "Ge", "Se", "Ge", "Se", "Ge", "Se", "Ge", "Se", "Ge", "Se", "Ge", "Se", "Ge", "Se", "Se", "Bi", "Se", "Bi", "Se", "Se", "Bi", "Se", "Bi", "Se", "Se", "Bi", "Se", "Bi", "Se", "Se", "Bi", "Se", "Bi", "Se", "Se", "Bi", "Se", "Bi", "Se", "Se", "Bi", "Se", "Bi", "Se", "Se", "Bi", "Se", "Bi", "Se", "Se", "Bi", "Se", "Bi", "Se", "Se", "Bi", "Se", "Bi", "Se", "Se", "Bi", "Se", "Bi", "Se", "Se", "Bi", "Se", "Bi", "Se", "Se", "Bi", "Se", "Bi", "Se", "Se", "Bi", "Se", "Bi", "Se", "Se", "Bi", "Se", "Bi", "Se"], "cell": [[14.282218, 0.0, 0.0], [3.799761, 14.531721, 0.0], [0.0, 0.0, 27.28826]], "positions": [[8.514809, 13.246911, 9.58345], [9.719974, 10.972623, 9.462981], [10.261886, 10.824957, 7.0], [12.416991, 12.1836, 7.120468], [12.958902, 12.035934, 9.58345], [14.164066, 9.761646, 9.462981], [14.705979, 9.61398, 7.0], [16.861084, 10.972623, 7.120468], [3.120776, 10.824957, 9.58345], [4.325941, 8.55067, 9.462981], [4.867853, 8.403003, 7.0], [7.022958, 9.761647, 7.120468], [7.564869, 9.613981, 9.58345], [8.770033, 7.339693, 9.462981], [9.311946, 7.192027, 7.0], [11.467051, 8.55067, 7.120468], [12.008962, 8.403004, 9.58345], [13.214126, 6.128716, 9.462981], [13.756038, 5.98105, 7.0], [15.911143, 7.339693, 7.120468], [2.170836, 7.192027, 9.58345], [3.376001, 4.91774, 9.462981], [3.917913, 4.770073, 7.0], [6.073018, 6.128717, 7.120468], [6.614929, 5.98105, 9.58345], [7.820093, 3.706763, 9.462981], [8.362005, 3.559096, 7.0], [10.51711, 4.91774, 7.120468], [11.059022, 4.770074, 9.58345], [12.264186, 2.495786, 9.462981], [12.806098, 2.34812, 7.0], [14.961203, 3.706763, 7.120468], [1.220896, 3.559097, 9.58345], [2.42606, 1.284809, 9.462981], [2.967972, 1.137143, 7.0], [5.123077, 2.495786, 7.120468], [5.664989, 2.34812, 9.58345], [6.870153, 0.073833, 9.462981], [11.211826, 14.457887, 7.0], [9.56717, 1.28481, 7.120468], [10.109081, 1.137144, 9.58345], [15.114007, 13.394576, 9.462981], [15.655919, 13.24691, 7.0], [14.011263, 0.073833, 7.120468], [4.070716, 14.457887, 9.58345], [5.275881, 12.1836, 9.462981], [5.817793, 12.035933, 7.0], [7.972898, 13.394577, 7.120468], [14.788681, 12.62576, 20.28826], [13.565753, 10.549801, 18.729981], [12.408311, 12.62576, 16.785355], [14.788681, 12.62576, 14.840729], [13.565753, 10.549801, 13.28245], [14.723193, 8.47384, 20.28826], [13.500265, 6.397881, 18.729981], [12.342824, 8.47384, 16.785355], [14.723193, 8.47384, 14.840729], [13.500265, 6.397881, 13.28245], [14.657706, 4.32192, 20.28826], [13.434778, 2.24596, 18.729981], [12.277336, 4.32192, 16.785355], [14.657706, 4.32192, 14.840729], [13.434778, 2.24596, 13.28245], [11.185383, 10.5498, 20.28826], [9.962454, 8.473841, 18.729981], [8.805013, 10.5498, 16.785355], [11.185383, 10.5498, 14.840729], [9.962454, 8.473841, 13.28245], [11.119895, 6.39788, 20.28826], [9.896967, 4.32192, 18.729981], [8.739525, 6.39788, 16.785355], [11.119895, 6.39788, 14.840729], [9.896967, 4.32192, 13.28245], [11.054408, 2.24596, 20.28826], [9.831479, 0.17, 18.729981], [8.674038, 2.24596, 16.785355], [11.054408, 2.24596, 14.840729], [9.831479, 0.17, 13.28245], [7.647572, 12.62576, 20.28826], [6.424643, 10.549801, 18.729981], [5.267202, 12.62576, 16.785355], [7.647572, 12.62576, 14.840729], [6.424643, 10.549801, 13.28245], [7.582084, 8.47384, 20.28826], [6.359156, 6.397881, 18.729981], [5.201714, 8.47384, 16.785355], [7.582084, 8.47384, 14.840729], [6.359156, 6.397881, 13.28245], [7.516597, 4.32192, 20.28826], [6.293668, 2.24596, 18.729981], [5.136227, 4.32192, 16.785355], [7.516597, 4.32192, 14.840729], [6.293668, 2.24596, 13.28245], [7.451109, 0.17, 20.28826], [10.027942, 12.625761, 18.729981], [5.070739, 0.17, 16.785355], [7.451109, 0.17, 14.840729], [10.027942, 12.625761, 13.28245], [4.044273, 10.5498, 20.28826], [2.821345, 8.473841, 18.729981], [15.946122, 10.5498, 16.785355], [4.044273, 10.5498, 14.840729], [2.821345, 8.473841, 13.28245], [3.978786, 6.39788, 20.28826], [2.755857, 4.32192, 18.729981], [15.880634, 6.39788, 16.785355], [3.978786, 6.39788, 14.840729], [2.755857, 4.32192, 13.28245], [3.913298, 2.24596, 20.28826], [2.69037, 0.17, 18.729981], [1.532928, 2.24596, 16.785355], [3.913298, 2.24596, 14.840729], [2.69037, 0.17, 13.28245], [0.31, 0.17, 20.28826], [17.169051, 12.625761, 18.729981], [12.211849, 0.17, 16.785355], [0.31, 0.17, 14.840729], [17.169051, 12.625761, 13.28245]]}, "relaxed": {"symbols": ["Ge", "Se", "Ge", "Se", "Ge", "Se", "Ge", "Se", "Ge", "Se", "Ge", "Se", "Ge", "Se", "Ge", "Se", "Ge", "Se", "Ge", "Se", "Ge", "Se", "Ge", "Se", "Ge", "Se", "Ge", "Se", "Ge", "Se", "Ge", "Se", "Ge", "Se", "Ge", "Se", "Ge", "Se", "Ge", "Se", "Ge", "Se", "Ge", "Se", "Ge", "Se", "Ge", "Se", "Se", "Bi", "Se", "Bi", "Se", "Se", "Bi", "Se", "Bi", "Se", "Se", "Bi", "Se", "Bi", "Se", "Se", "Bi", "Se", "Bi", "Se", "Se", "Bi", "Se", "Bi", "Se", "Se", "Bi", "Se", "Bi", "Se", "Se", "Bi", "Se", "Bi", "Se", "Se", "Bi", "Se", "Bi", "Se", "Se", "Bi", "Se", "Bi", "Se", "Se", "Bi", "Se", "Bi", "Se", "Se", "Bi", "Se", "Bi", "Se", "Se", "Bi", "Se", "Bi", "Se", "Se", "Bi", "Se", "Bi", "Se", "Se", "Bi", "Se", "Bi", "Se"], "cell": [[14.282218, 0.0, 0.0], [3.799761, 14.531721, 0.0], [0.0, 0.0, 26.879596]], "positions": [[8.521417, 13.231446, 9.635588], [9.727143, 10.972154, 9.505307], [10.255461, 10.825042, 7.034369], [12.410501, 12.196831, 7.156604], [12.960709, 12.024663, 9.626668], [14.178376, 9.760906, 9.47843], [14.706094, 9.597131, 7.017758], [16.8586, 10.98062, 7.157287], [3.117712, 10.817547, 9.630026], [4.336619, 8.555372, 9.502547], [4.866747, 8.394042, 7.030123], [7.019616, 9.77123, 7.150101], [7.570837, 9.592109, 9.617869], [8.774943, 7.332393, 9.507152], [9.30224, 7.187874, 7.034076], [11.458168, 8.562327, 7.160157], [12.018514, 8.39261, 9.621423], [13.223439, 6.130215, 9.452806], [13.756589, 5.966836, 7.0], [15.91049, 7.345858, 7.150471], [2.172216, 7.186988, 9.624686], [3.391816, 4.93061, 9.475749], [3.917865, 4.763247, 7.013532], [6.071625, 6.138526, 7.112138], [6.608445, 5.96212, 9.596265], [7.829545, 3.707361, 9.518509], [8.349981, 3.558362, 7.03764], [10.504409, 4.928533, 7.13567], [11.06159, 4.766804, 9.604657], [12.261638, 2.505132, 9.485524], [12.805544, 2.335502, 7.023012], [14.957049, 3.712468, 7.155603], [1.224743, 3.565214, 9.62644], [2.427714, 1.307535, 9.483858], [2.970951, 1.133062, 7.022208], [5.123181, 2.504808, 7.128066], [5.660753, 2.336526, 9.615344], [6.879805, 0.081644, 9.516059], [11.202694, 14.461189, 7.037581], [9.556962, 1.297179, 7.131065], [10.102809, 1.133356, 9.609718], [15.115557, 13.402099, 9.510788], [15.654361, 13.23255, 7.037137], [14.005638, 0.080989, 7.16132], [4.069547, 14.462008, 9.630792], [5.272208, 12.198515, 9.510483], [5.819214, 12.029437, 7.037486], [7.970847, 13.403636, 7.162863], [14.782386, 12.612035, 19.879596], [13.567134, 10.55066, 18.322103], [12.411712, 12.629589, 16.379005], [14.789644, 12.626988, 14.430427], [13.561905, 10.570096, 12.874133], [14.715268, 8.460907, 19.879192], [13.499698, 6.398667, 18.32799], [12.341225, 8.47514, 16.375364], [14.725965, 8.472928, 14.436617], [13.509319, 6.419606, 12.886178], [14.649755, 4.306543, 19.878171], [13.431784, 2.242159, 18.326886], [12.271085, 4.317787, 16.37486], [14.659269, 4.313873, 14.442696], [13.454411, 2.2591, 12.872429], [11.176891, 10.536505, 19.878826], [9.961282, 8.475171, 18.322793], [8.806104, 10.54732, 16.382616], [11.181582, 10.548307, 14.427597], [9.97156, 8.496024, 12.860984], [11.115891, 6.383369, 19.878596], [9.897061, 4.320803, 18.322503], [8.739114, 6.396848, 16.378093], [11.120705, 6.402597, 14.435165], [9.905524, 4.333933, 12.863816], [11.050794, 2.234222, 19.879247], [9.831518, 0.166627, 18.322661], [8.675318, 2.246553, 16.376052], [11.057491, 2.248714, 14.432725], [9.837102, 0.176633, 12.863736], [7.641124, 12.611671, 19.879177], [6.423969, 10.549592, 18.322092], [5.267085, 12.623766, 16.381227], [7.643603, 12.626707, 14.430612], [6.431895, 10.561632, 12.860945], [7.575815, 8.46009, 19.879179], [6.359313, 6.398491, 18.324753], [5.19739, 8.472975, 16.37631], [7.58727, 8.482788, 14.432547], [6.372022, 6.415596, 12.868372], [7.509014, 4.305452, 19.877979], [6.29377, 2.243183, 18.324998], [5.131099, 4.321091, 16.372783], [7.524333, 4.32375, 14.438898], [6.301221, 2.26028, 12.870792], [7.443833, 0.155171, 19.878626], [10.027931, 12.622221, 18.323075], [5.071078, 0.167596, 16.373829], [7.449431, 0.165402, 14.430384], [10.031507, 12.646056, 12.864899], [4.037663, 10.537125, 19.879465], [2.821912, 8.474782, 18.321711], [15.947993, 10.554936, 16.383618], [4.046832, 10.557929, 14.425895], [2.820948, 8.491194, 12.863372], [3.973225, 6.384063, 19.878299], [2.757306, 4.32072, 18.324115], [15.884262, 6.403729, 16.37627], [3.979068, 6.402223, 14.437077], [2.751376, 4.329432, 12.880082], [3.906906, 2.234751, 19.878325], [2.688622, 0.166175, 18.325305], [1.536021, 2.244532, 16.375541], [3.909557, 2.240682, 14.435496], [2.695543, 0.170693, 12.87073], [0.305367, 0.155621, 19.879242], [17.167952, 12.621117, 18.321884], [12.208939, 0.169191, 16.377146], [0.309582, 0.16879, 14.430735], [17.182196, 12.63939, 12.855299]]}}, "notes_on_the_results": {"warnings": ["Whatever its alignment is said to be, the junction has next to no gap, by HSE06's or r²SCAN's edges or at the k-points of the strained stack. Electrons can then cross between the sheets, which the stack's coarse k-mesh counts badly, so the dipole, the barriers and the type of alignment are unreliable.", "Neither sheet is polar when free, but each distorts in the stack. By our DFT code's single points on each alone, the vacuum level then falls by 0.04 eV across the two (5% of the smaller gap), from the first sheet's side to the second's. The dipole and the barriers leave that step out."]}, "run_times": ["HSE06 bands of a free sheet in our DFT code, on 12×12 k-points (5 atoms): 28 s on 16 vCPUs (Intel Xeon).", "HSE06 bands of a free sheet with spin–orbit coupling in our DFT code, on 12×12 k-points (5 atoms): 960 s on 16 vCPUs (Intel Xeon).", "r²SCAN bands of a free sheet with spin–orbit coupling in our DFT code, on 24×24 k-points (5 atoms): 79 s on 16 vCPUs (Intel Xeon).", "single point in r²SCAN+rVV10, in our DFT code, 3 runs (48 to 118 atoms): 57 to 84 s each on 16 vCPUs (AMD EPYC, Intel Xeon)."]}